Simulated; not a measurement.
{"formula": "CaHf4(PO4)6", "space_group": "R-3", "property": "spin–orbit splittings at the band edges", "method": {"name": "r²SCAN with spin–orbit coupling", "program": "dft", "known_error": "In our tests on 11 semiconductors with no atom heavier than tellurium, r²SCAN's split-off energies were typically 5% under the measured ones (in Carrier and Wei, arXiv:cond-mat/0403409), while its gaps are usually too narrow, and its spin splittings have had only one test against measurement (Sakano et al., arXiv:1205.3005)."}, "notes": ["The bands, and so the gap, were made self-consistent with spin–orbit coupling, with no atom moved.", "The crystal has an inversion, which with time reversal keeps every level twofold, so no band's spins are split.", "Coordinates of k are in the reciprocal axes of the conventional cell.", "The remaining notes are on the crystal's structure and ground state.", "The gap in r²SCAN is typically 20 to 30% too narrow, by our tests."], "values": {"r²SCAN_gap_without_the_coupling_eV": 5.6, "r²SCAN_gap_with_the_coupling_eV": 5.58, "valence_top_at": "Γ", "conduction_bottom_at": "zone-boundary point k = (0, 0, 1.5)", "valence_spin_splitting_meV": 0, "valence_spin_splitting_coefficient_α_eV_Å": 0, "conduction_spin_splitting_meV": 0, "conduction_spin_splitting_coefficient_α_eV_Å": 0}, "structure": {"cell": {"a": 8.798, "c": 22.595}, "sites": [["Ca", "3a", 0, 0, 0], ["Hf", "6c", 0, 0, 0.1482], ["Hf", "6c", 0, 0, 0.3602], ["P", "18f", 0.0096, 0.2923, 0.7474], ["O", "18f", 0.0064, 0.1958, 0.8043], ["O", "18f", 0.0097, 0.8282, 0.9162], ["O", "18f", 0.0438, 0.2131, 0.4088], ["O", "18f", 0.0456, 0.2099, 0.6938]], "relaxed_in": "r²SCAN", "starting_structure": "a guess, made by putting other elements into another crystal's structure, and relaxing or resizing it with learned potentials"}, "ground_state": {"method": "r²SCAN", "program": "dft", "energy_above_hull_meV_per_atom": 0, "magnetic_order": "none"}, "notes_on_the_results": {"notes": ["Without the coupling, neither edge is a threefold level that lies clear of the other bands, so no split-off energy is given."]}, "run_times": {"this_property": ["r²SCAN+SOC single point with band energies (35 atoms, 25 k-points, with a search for the band edges over many further k-points): 49 s on 16 vCPUs (AMD EPYC)."]}}